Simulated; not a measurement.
{"formula": "RbAgCeBr5", "space_group": "C2/c", "property": "relaxed structure and formation energy", "method": {"name": "r²SCAN+U (U = 1 eV on Ce)", "program": "dft", "known_error": "On oxides and halides of Ce and uranium in our tests, it missed measured formation enthalpies by 0.04 eV per atom on average."}, "notes": ["A learned potential took the relaxation's first steps, and DFT finished it. No distortion of lower symmetry was looked for, except any that an order of spins or orbitals brings, so the crystal may be unstable against one.", "The hull is built from a list of measured and predicted phases of these elements, in the same method. Most of those were relaxed by a learned potential and then loosely by DFT, which in a few left the potential's cell as it was.", "The energies of the metals with a U, and of O₂, F₂ and Cl₂, each have a shift that is fitted to measured formation enthalpies.", "A label such as Br1 counts that element's sites, in the structure's order.", "The formation energy is relative to bcc Rb, fcc Ag, Ce's fitted energy and solid Br₂.", "Our list of phases has no other structure of this formula, so none was compared.", "The electrons with a U may settle in several states, and this is the lowest that a search found in this cell. The moment on Ce is the spin alone, without the orbital moment, which opposes the spin and is usually larger.", "In our tests on UO₂, CeO₂ and CeF₃, the gap in r²SCAN+U was about 1 to 3 eV too narrow (against the measured gaps in Chen and Kaltsoyannis, J. Phys. Chem. C 126, 11426, 2022; Lukens et al., Chemical Science, 2023; and Itoh et al., Journal of Luminescence, 2009).", "r²SCAN+U can choose the wrong magnetic order, or give one to a crystal that really has none."], "caution": "Some of these results are doubtful; see the notes after them.", "structure": {"cell": {"a": 9.41, "b": 12.956, "c": 10.818, "beta": 110.87}, "sites": [["Rb", "4e", 0, 0.3583, 0.25], ["Ag", "4e", 0, 0.6848, 0.25], ["Ce", "4a", 0, 0, 0], ["Br", "4e", 0, 0.0886, 0.25], ["Br", "8f", 0.1216, 0.2009, 0.6063], ["Br", "8f", 0.1877, 0.4337, 0.9489]], "relaxed_in": "r²SCAN+U (U = 1 eV on Ce)", "before_relaxation": {"source": "a calculated one from the Alexandria database", "space_group": "C2/c", "cell": {"a": 9.607, "b": 13.133, "c": 11.026, "beta": 112.37}, "sites": [["Rb", "4e", 0, 0.3493, 0.25], ["Ag", "4e", 0, 0.69, 0.25], ["Ce", "4a", 0, 0, 0], ["Br", "4e", 0, 0.0797, 0.25], ["Br", "8f", 0.1142, 0.2019, 0.601], ["Br", "8f", 0.1895, 0.4384, 0.9374]]}}, "values": {"formation_energy_eV_per_atom": -1.718, "energy_above_hull_meV_per_atom": 45, "band_gap_eV": 2.06, "gap_is_direct": true, "least_direct_gap_eV": 2.06, "density_g_per_cm3": 3.95, "volume_Å3_per_atom": 38.51, "magnetic_order": "ferromagnetic", "kind_of_order_is_decided_in_this_method": false, "net_moment_μB_per_formula_unit": 1.0, "dimensions_of_bonding": 3, "is_polar": false, "nearest_neighbours_Å": {"Ag–Br": 2.68, "Ce–Br": 2.91, "Rb–Br": 3.43}, "neighbours": {"Rb": "7 Br (5 at 3.43 to 3.51 and 2 at 4.15 Å) [2 more Br at 4.33 Å]", "Ag": "4 Br (2 at 2.68 and 2 at 2.72 Å) [AgBr₄ tetrahedron, angles 98 to 119°]", "Ce": "6 Br (2 at 2.91, 2 at 2.92 and 2 at 2.94 Å) [CeBr₆ octahedron, angles 83 to 97°]", "Br1": "2 Ce at 2.94 Å (134° apart) and 1 Rb at 3.49 Å", "Br2": "1 Ag at 2.68 Å, 1 Ce at 2.91 Å and 2 Rb at 3.43 and 4.15 Å", "Br3": "1 Ag at 2.72 Å, 1 Ce at 2.92 Å and 1 Rb at 3.51 Å"}, "lowest_mixture_of_other_formulas": [{"formula": "Rb2CeBr5", "space_group": "Pnma", "share_of_atoms": 0.5, "formation_energy_eV_per_atom": -2.176, "structure_is_from": "the Materials Project"}, {"formula": "AgBr", "space_group": "Fm-3m", "share_of_atoms": 0.25, "formation_energy_eV_per_atom": -0.456, "structure_is_from": "the Materials Project"}, {"formula": "CeBr3", "space_group": "P6_3/m", "share_of_atoms": 0.25, "formation_energy_eV_per_atom": -2.246, "structure_is_from": "the Materials Project"}], "energy_above_that_mixture_meV_per_atom": 45}, "notes_on_the_results": {"notes": ["Another state ties with parallel spins, which are shown by convention.", "The lowest orders that were compared lie within 1 meV per magnetic atom of each other, so in this method the crystal would order only below about 10 K, if at all, unless other pairs of spins couple more strongly.", "Through its 4 Br, Ag shares corners with 4 Ce. Through its 6 Br, Ce shares corners with 4 Ag and 2 Ce (Ce–Br–Ce 134°). That count leaves out Rb.", "The magnetic order is undecided, since the lowest states are too close to rank with confidence.", "The gap depends on the order: in r²SCAN+U and on the same k-points, another state, with opposed spins and no net moment, has a gap that is 0.05 eV wider.", "Occupations of the f shells' natural orbitals, out of 1 for each spin, with U = 1 eV on Ce: Ce, majority 1.00, 0.04 × 2, 0.03, 0.01 × 3 and minority 0.02 × 3, 0.01 × 3, 0.00.", "The band gap is direct, at Γ. Both edges of the gap belong to the majority spin. The valence bands are as high at the zone-boundary point k = (0, 1, 0), to within 0.01 eV. Here k is in the reciprocal axes of the conventional cell."]}, "run_times": {"relaxation_and_ground_state": ["The learned potential PET-MAD, first guess at the structure, which DFT may not use (16 atoms): 17 s on 4 vCPUs (Intel Xeon).", "r²SCAN+U single point, 10 runs (16 atoms): from 42 s to 3.0 min (both of those: 12 k-points, spin-polarised, light settings) on 4 vCPUs (Intel Xeon), summing to 18 min.", "r²SCAN+U single point, 5 runs (32 atoms, spin-polarised, light settings): from 27 s (6 k-points) to 58 s (9 k-points) on 16 vCPUs (Intel Xeon), summing to 3.5 min.", "r²SCAN+U search for the lowest filling of the orbitals, 2 runs (16 atoms, 9 k-points, spin-polarised, light settings): 48 s to 7.2 min each on 4 vCPUs (Intel Xeon).", "r²SCAN+U relaxation, 4 runs (spin-polarised): from 1.8 min (16 atoms, 63 k-points, 2 steps) to 5.6 min (32 atoms, 48 k-points, 2 steps) on 16 vCPUs (Intel Xeon), summing to 15 min.", "r²SCAN+U single point with band energies, 2 runs (16 atoms, 96 k-points, spin-polarised): 98 s (bands at 21 k-points) and 3.1 min (bands at 58 k-points) on 16 vCPUs (Intel Xeon).", "Together these used 7.9 vCPU-hours."]}}